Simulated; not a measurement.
{"material": "amorphous Si₀.₇P₀.₃O₂.₁₅ on 4H-SiC", "family": "amorphous insulators on GaN and silicon carbide", "design": {"channel": "4H-SiC", "host": "Si", "guest": "P", "share": 0.3, "nitrogen": 0}, "what": "one periodic stack of amorphous Si₀.₇P₀.₃O₂.₁₅ and 4H-SiC(0001), with two interfaces", "formula": "C120H24O83P10Si143", "method": "Quenched from the melt with the learned potential PET-MAD, and partly relaxed in r²SCAN with the channel's inner planes held. The barriers use this stack's line-up, HSE06 edges for the channel, and dielectric-dependent PBE0 edges for the vibrating glass. The channel is two mirrored halves, whose backs are capped with hydrogen and face each other across a gap.", "check_against_measurements": {"summary": "Barriers for holes were compared with 18 photoemission values from three groups, mostly of simple oxides on GaN. A change of insulator within one group's values was 0.63 eV off, against 1.03 eV for predicting no change, but among the metal oxides alone it was hardly better than predicting no change. Barriers for electrons failed the same check (1.6 eV off, no better than no change), and oxynitrides, the interface's own dipole and the other properties are unchecked.", "properties": {"barrier for holes": {"bar": "missed, with an error in a change of 0.63 eV, where 0.5 was allowed and predicting no change gives 1.03", "least_change_taken_as_resolved": "0.65 eV"}}, "failed": {"barrier for electrons": "an error in a change of 1.63 eV, against a bar of 0.50 and 1.60 for predicting no change"}}, "known_limit": "Against 12 measured cases on GaN and SiC, ten of this method's conduction edges were within about 0.8 eV, as often high as low. MgO's was about 3 eV too low, and that of an oxide of Al and Ti 1.5 eV too high. So a change in the barrier for electrons between insulators was no better than predicting none.", "caveats": ["By our own rule, a cell is partly crystallised if its cations' strongest Bragg peak is over half a perfect crystal's. Glassy ones have 0.15 to 0.4 of it, and some lie between.", "The hybrid's gaps of these glasses can miss those of real films by about 2 eV either way. Silica's is 9.9 eV against a measured 8.9 (Afanas'ev and Stesmans, 2000), and MgO's barriers on GaN are 2.3 eV for holes and 0.1 for electrons, against a measured 1.2 and 2.8 (Supardan and colleagues, 2019)."], "against_photoemission": "This very pair wasn't compared. In the check's SiO₂ on 4H-SiC, the insulator's conduction edge over the channel's valence edge is 0.13 eV above one group's measured value, and the barrier for holes is 0.88 eV above one group's measured value. This design may miss by another amount.", "quench_ps": 13.8, "partly_crystallised": false, "strongest_bragg_peak_of_the_cations": 0.36, "barriers_ev": {"electrons": 3.133, "holes": 3.105}, "r2scan_gap_at_one_k_point_ev": 0.007, "largest_force_left_ev_angstrom": 0.056, "structure_from_learned_potential": {"lattice_angstrom": [[9.228, 5.328, 0.0], [-9.228, 5.328, 0.0], [0.0, 0.0, 45.841]], "sites_fractional": [["Si", 0.0101, 0.5072, 0.5994], ["Si", 0.1723, 0.8399, 0.596], ["Si", 0.0008, 0.001, 0.5975], ["Si", 0.1732, 0.3353, 0.5953], ["Si", 0.3349, 0.6711, 0.5969], ["Si", 0.3333, 0.1642, 0.5955], ["Si", 0.499, 0.5014, 0.5966], ["Si", 0.6719, 0.8363, 0.5979], ["Si", 0.4991, 0.0036, 0.5979], ["Si", 0.6588, 0.3431, 0.6031], ["Si", 0.8362, 0.6719, 0.5979], ["Si", 0.8436, 0.1758, 0.6007], ["C", 0.1689, 0.6716, 0.5832], ["C", 0.337, 0.0019, 0.5815], ["C", 0.1668, 0.1646, 0.583], ["C", 0.3355, 0.5055, 0.5827], ["C", 0.5046, 0.8381, 0.5851], ["C", 0.4985, 0.3338, 0.5835], ["C", 0.6686, 0.6687, 0.5833], ["C", 0.8362, 0.0068, 0.5844], ["C", 0.6708, 0.1749, 0.5885], ["C", 0.8351, 0.5014, 0.5873], ["C", 0.003, 0.8361, 0.5834], ["C", 0.0045, 0.3385, 0.5844], ["Si", 0.1665, 0.6671, 0.5426], ["Si", 0.3339, 0.0001, 0.5417], ["Si", 0.1663, 0.1656, 0.5423], ["Si", 0.3338, 0.5012, 0.5423], ["Si", 0.501, 0.8343, 0.5433], ["Si", 0.5004, 0.3332, 0.5429], ["Si", 0.667, 0.667, 0.5428], ["Si", 0.8338, 0.0018, 0.5433], ["Si", 0.6678, 0.1691, 0.5447], ["Si", 0.8331, 0.4995, 0.5444], ["Si", 0.0003, 0.8337, 0.5427], ["Si", 0.0001, 0.334, 0.5432], ["C", 0.1667, 0.5, 0.5293], ["C", 0.3333, 0.8333, 0.5293], ["C", 0.1667, 1.0, 0.5293], ["C", 0.3333, 0.3333, 0.5293], ["C", 0.5, 0.6667, 0.5293], ["C", 0.5, 0.1667, 0.5293], ["C", 0.6667, 0.5, 0.5293], ["C", 0.8333, 0.8333, 0.5293], ["C", 0.6667, 1.0, 0.5293], ["C", 0.8333, 0.3333, 0.5293], ["C", 0.0, 0.6667, 0.5293], ["C", 0.0, 0.1667, 0.5293], ["Si", 0.1667, 0.5, 0.488], ["Si", 0.3333, 0.8333, 0.488], ["Si", 0.1667, 1.0, 0.488], ["Si", 0.3333, 0.3333, 0.488], ["Si", 0.5, 0.6667, 0.488], ["Si", 0.5, 0.1667, 0.488], ["Si", 0.6667, 0.5, 0.488], ["Si", 0.8333, 0.8333, 0.488], ["Si", 0.6667, 1.0, 0.488], ["Si", 0.8333, 0.3333, 0.488], ["Si", 0.0, 0.6667, 0.488], ["Si", 0.0, 0.1667, 0.488], ["C", 0.1667, 0.6667, 0.4742], ["C", 0.3333, 0.0, 0.4742], ["C", 0.1667, 0.1667, 0.4742], ["C", 0.3333, 0.5, 0.4742], ["C", 0.5, 0.8333, 0.4742], ["C", 0.5, 0.3333, 0.4742], ["C", 0.6667, 0.6667, 0.4742], ["C", 0.8333, 0.0, 0.4742], ["C", 0.6667, 0.1667, 0.4742], ["C", 0.8333, 0.5, 0.4742], ["C", 0.0, 0.8333, 0.4742], ["C", 0.0, 0.3333, 0.4742], ["Si", 0.1667, 0.6667, 0.433], ["Si", 0.3333, 0.0, 0.433], ["Si", 0.1667, 0.1667, 0.433], ["Si", 0.3333, 0.5, 0.433], ["Si", 0.5, 0.8333, 0.433], ["Si", 0.5, 0.3333, 0.433], ["Si", 0.6667, 0.6667, 0.433], ["Si", 0.8333, 0.0, 0.433], ["Si", 0.6667, 0.1667, 0.433], ["Si", 0.8333, 0.5, 0.433], ["Si", 0.0, 0.8333, 0.433], ["Si", 0.0, 0.3333, 0.433], ["C", 1.0, 0.5, 0.4194], ["C", 0.1667, 0.8333, 0.4194], ["C", 0.0, 0.0, 0.4194], ["C", 0.1667, 0.3333, 0.4194], ["C", 0.3333, 0.6667, 0.4194], ["C", 0.3333, 0.1667, 0.4194], ["C", 0.5, 0.5, 0.4194], ["C", 0.6667, 0.8333, 0.4194], ["C", 0.5, 1.0, 0.4194], ["C", 0.6667, 0.3333, 0.4194], ["C", 0.8333, 0.6667, 0.4194], ["C", 0.8333, 0.1667, 0.4194], ["Si", 1.0, 0.5, 0.3781], ["Si", 0.1667, 0.8333, 0.3781], ["Si", 0.0, 0.0, 0.3781], ["Si", 0.1667, 0.3333, 0.3781], ["Si", 0.3333, 0.6667, 0.3781], ["Si", 0.3333, 0.1667, 0.3781], ["Si", 0.5, 0.5, 0.3781], ["Si", 0.6667, 0.8333, 0.3781], ["Si", 0.5, 1.0, 0.3781], ["Si", 0.6667, 0.3333, 0.3781], ["Si", 0.8333, 0.6667, 0.3781], ["Si", 0.8333, 0.1667, 0.3781], ["C", 0.1667, 0.6667, 0.3643], ["C", 0.3333, 0.0, 0.3643], ["C", 0.1667, 0.1667, 0.3643], ["C", 0.3333, 0.5, 0.3643], ["C", 0.5, 0.8333, 0.3643], ["C", 0.5, 0.3333, 0.3643], ["C", 0.6667, 0.6667, 0.3643], ["C", 0.8333, 0.0, 0.3643], ["C", 0.6667, 0.1667, 0.3643], ["C", 0.8333, 0.5, 0.3643], ["C", 0.0, 0.8333, 0.3643], ["C", 0.0, 0.3333, 0.3643], ["H", 0.1667, 0.6667, 0.341], ["H", 0.3333, 0.0, 0.341], ["H", 0.1667, 0.1667, 0.341], ["H", 0.3333, 0.5, 0.341], ["H", 0.5, 0.8333, 0.341], ["H", 0.5, 0.3333, 0.341], ["H", 0.6667, 0.6667, 0.341], ["H", 0.8333, 0.0, 0.341], ["H", 0.6667, 0.1667, 0.341], ["H", 0.8333, 0.5, 0.341], ["H", 0.0, 0.8333, 0.341], ["H", 0.0, 0.3333, 0.341], ["Si", 0.0045, 0.5012, 0.9995], ["Si", 0.1622, 0.832, 0.9963], ["Si", 0.0019, 0.0028, 0.9994], ["Si", 0.1673, 0.3352, 0.0015], ["Si", 0.3319, 0.6717, 0.9994], ["Si", 0.3295, 0.1672, 0.0023], ["Si", 0.5073, 0.5013, 1.0], ["Si", 0.658, 0.8287, 0.001], ["Si", 0.4948, 0.0064, 0.9986], ["Si", 0.6613, 0.3313, 0.9987], ["Si", 0.8292, 0.672, 0.9974], ["Si", 0.8289, 0.1613, 0.9982], ["C", 0.1658, 0.6668, 0.0136], ["C", 0.3293, 0.9998, 0.0137], ["C", 0.1639, 0.1679, 0.0157], ["C", 0.3364, 0.5044, 0.0127], ["C", 0.4964, 0.8389, 0.0135], ["C", 0.4991, 0.3326, 0.0146], ["C", 0.6662, 0.6685, 0.015], ["C", 0.8305, 0.9973, 0.0125], ["C", 0.6662, 0.1674, 0.0129], ["C", 0.8325, 0.5015, 0.0106], ["C", 0.997, 0.8343, 0.0125], ["C", 0.9961, 0.3303, 0.0132], ["Si", 0.1666, 0.6671, 0.0544], ["Si", 0.3323, 0.9991, 0.0545], ["Si", 0.166, 0.1664, 0.0557], ["Si", 0.3343, 0.5012, 0.0544], ["Si", 0.4989, 0.8346, 0.0546], ["Si", 0.5002, 0.3333, 0.0551], ["Si", 0.6672, 0.6672, 0.0551], ["Si", 0.8331, 0.9994, 0.0543], ["Si", 0.6665, 0.1667, 0.0543], ["Si", 0.8333, 0.5007, 0.0535], ["Si", 0.9995, 0.8334, 0.0538], ["Si", 0.9988, 0.3324, 0.0546], ["C", 0.1667, 0.5, 0.0685], ["C", 0.3333, 0.8333, 0.0685], ["C", 0.1667, 1.0, 0.0685], ["C", 0.3333, 0.3333, 0.0685], ["C", 0.5, 0.6667, 0.0685], ["C", 0.5, 0.1667, 0.0685], ["C", 0.6667, 0.5, 0.0685], ["C", 0.8333, 0.8333, 0.0685], ["C", 0.6667, 1.0, 0.0685], ["C", 0.8333, 0.3333, 0.0685], ["C", 0.0, 0.6667, 0.0685], ["C", 0.0, 0.1667, 0.0685], ["Si", 0.1667, 0.5, 0.1099], ["Si", 0.3333, 0.8333, 0.1099], ["Si", 0.1667, 1.0, 0.1099], ["Si", 0.3333, 0.3333, 0.1099], ["Si", 0.5, 0.6667, 0.1099], ["Si", 0.5, 0.1667, 0.1099], ["Si", 0.6667, 0.5, 0.1099], ["Si", 0.8333, 0.8333, 0.1099], ["Si", 0.6667, 1.0, 0.1099], ["Si", 0.8333, 0.3333, 0.1099], ["Si", 0.0, 0.6667, 0.1099], ["Si", 0.0, 0.1667, 0.1099], ["C", 0.1667, 0.6667, 0.1236], ["C", 0.3333, 0.0, 0.1236], ["C", 0.1667, 0.1667, 0.1236], ["C", 0.3333, 0.5, 0.1236], ["C", 0.5, 0.8333, 0.1236], ["C", 0.5, 0.3333, 0.1236], ["C", 0.6667, 0.6667, 0.1236], ["C", 0.8333, 0.0, 0.1236], ["C", 0.6667, 0.1667, 0.1236], ["C", 0.8333, 0.5, 0.1236], ["C", 0.0, 0.8333, 0.1236], ["C", 0.0, 0.3333, 0.1236], ["Si", 0.1667, 0.6667, 0.1648], ["Si", 0.3333, 0.0, 0.1648], ["Si", 0.1667, 0.1667, 0.1648], ["Si", 0.3333, 0.5, 0.1648], ["Si", 0.5, 0.8333, 0.1648], ["Si", 0.5, 0.3333, 0.1648], ["Si", 0.6667, 0.6667, 0.1648], ["Si", 0.8333, 0.0, 0.1648], ["Si", 0.6667, 0.1667, 0.1648], ["Si", 0.8333, 0.5, 0.1648], ["Si", 0.0, 0.8333, 0.1648], ["Si", 0.0, 0.3333, 0.1648], ["C", 1.0, 0.5, 0.1784], ["C", 0.1667, 0.8333, 0.1784], ["C", 0.0, 0.0, 0.1784], ["C", 0.1667, 0.3333, 0.1784], ["C", 0.3333, 0.6667, 0.1784], ["C", 0.3333, 0.1667, 0.1784], ["C", 0.5, 0.5, 0.1784], ["C", 0.6667, 0.8333, 0.1784], ["C", 0.5, 1.0, 0.1784], ["C", 0.6667, 0.3333, 0.1784], ["C", 0.8333, 0.6667, 0.1784], ["C", 0.8333, 0.1667, 0.1784], ["Si", 1.0, 0.5, 0.2197], ["Si", 0.1667, 0.8333, 0.2197], ["Si", 0.0, 0.0, 0.2197], ["Si", 0.1667, 0.3333, 0.2197], ["Si", 0.3333, 0.6667, 0.2197], ["Si", 0.3333, 0.1667, 0.2197], ["Si", 0.5, 0.5, 0.2197], ["Si", 0.6667, 0.8333, 0.2197], ["Si", 0.5, 1.0, 0.2197], ["Si", 0.6667, 0.3333, 0.2197], ["Si", 0.8333, 0.6667, 0.2197], ["Si", 0.8333, 0.1667, 0.2197], ["C", 0.1667, 0.6667, 0.2335], ["C", 0.3333, 0.0, 0.2335], ["C", 0.1667, 0.1667, 0.2335], ["C", 0.3333, 0.5, 0.2335], ["C", 0.5, 0.8333, 0.2335], ["C", 0.5, 0.3333, 0.2335], ["C", 0.6667, 0.6667, 0.2335], ["C", 0.8333, 0.0, 0.2335], ["C", 0.6667, 0.1667, 0.2335], ["C", 0.8333, 0.5, 0.2335], ["C", 0.0, 0.8333, 0.2335], ["C", 0.0, 0.3333, 0.2335], ["H", 0.1667, 0.6667, 0.2568], ["H", 0.3333, 0.0, 0.2568], ["H", 0.1667, 0.1667, 0.2568], ["H", 0.3333, 0.5, 0.2568], ["H", 0.5, 0.8333, 0.2568], ["H", 0.5, 0.3333, 0.2568], ["H", 0.6667, 0.6667, 0.2568], ["H", 0.8333, 0.0, 0.2568], ["H", 0.6667, 0.1667, 0.2568], ["H", 0.8333, 0.5, 0.2568], ["H", 0.0, 0.8333, 0.2568], ["H", 0.0, 0.3333, 0.2568], ["O", 0.4942, 0.6078, 0.9268], ["O", 0.18, 0.7997, 0.8643], ["Si", 0.5356, 0.4274, 0.6609], ["Si", 0.0783, 0.8569, 0.8784], ["Si", 0.5255, 0.9238, 0.8119], ["O", 0.215, 0.4142, 0.874], ["O", 0.6393, 0.3105, 0.9633], ["O", 0.4674, 0.0038, 0.6331], ["O", 0.6015, 0.5891, 0.6759], ["O", 0.2081, 0.6946, 0.8156], ["O", 0.5331, 0.8566, 0.9175], ["O", 0.7866, 0.0547, 0.6823], ["O", 0.1618, 0.5595, 0.9096], ["O", 0.6776, 0.179, 0.9199], ["O", 0.1549, 0.8217, 0.9625], ["Si", 0.8991, 0.5091, 0.8432], ["O", 0.8411, 0.697, 0.6329], ["O", 0.9272, 0.337, 0.6834], ["Si", 0.177, 0.1834, 0.9533], ["O", 0.7221, 0.2538, 0.7737], ["O", 0.181, 0.691, 0.6809], ["O", 0.534, 0.7776, 0.8158], ["O", 0.7553, 0.6054, 0.7197], ["Si", 0.8113, 0.1538, 0.927], ["Si", 0.7046, 0.7031, 0.7], ["O", 0.1885, 0.3213, 0.6292], ["O", 0.8158, 0.4097, 0.7212], ["O", 0.9999, 0.8969, 0.8543], ["O", 0.2384, 0.8082, 0.7348], ["Si", 0.5883, 0.699, 0.8389], ["P", 0.3297, 0.0018, 0.6473], ["O", 0.6279, 0.791, 0.8692], ["O", 0.0215, 0.9232, 0.7402], ["P", 0.561, 0.2397, 0.7706], ["O", 0.0372, 0.4968, 0.8606], ["O", 0.8954, 0.4986, 0.9221], ["Si", 0.3762, 0.9444, 0.7526], ["O", 0.8177, 0.1399, 0.9626], ["Si", 0.6583, 0.6319, 0.9406], ["O", 0.0081, 0.8494, 0.7933], ["Si", 0.553, 0.1721, 0.9412], ["O", 0.3418, 0.685, 0.9634], ["P", 0.5038, 0.8031, 0.7112], ["O", 0.4936, 0.0296, 0.9628], ["O", 0.1875, 0.2729, 0.8266], ["O", 0.6983, 0.8392, 0.6328], ["Si", 0.3059, 0.1672, 0.9001], ["O", 0.6258, 0.7653, 0.7209], ["Si", 0.2206, 0.3339, 0.6637], ["O", 0.6285, 0.3646, 0.6375], ["Si", 0.2135, 0.6742, 0.7152], ["O", 0.0466, 0.5233, 0.6344], ["O", 0.8414, 0.8271, 0.682], ["Si", 0.0416, 0.1524, 0.807], ["O", 0.0356, 0.4922, 0.9648], ["O", 0.1944, 0.9964, 0.8953], ["O", 0.4425, 0.9197, 0.7831], ["O", 0.7933, 0.4794, 0.8725], ["P", 0.9387, 0.3685, 0.7181], ["O", 0.6041, 0.3701, 0.6915], ["O", 0.8068, 0.6795, 0.9626], ["O", 0.4559, 0.523, 0.8418], ["Si", 0.0195, 0.461, 0.9311], ["Si", 0.4825, 0.7352, 0.9431], ["O", 0.676, 0.0737, 0.8164], ["P", 0.1753, 0.5314, 0.877], ["O", 0.3279, 0.0095, 0.6786], ["O", 0.9185, 0.9962, 0.8186], ["O", 0.3624, 0.3272, 0.6724], ["O", 0.3069, 0.6706, 0.8645], ["Si", 0.1944, 0.5957, 0.6553], ["O", 0.6064, 0.3853, 0.7481], ["O", 0.932, 0.6568, 0.8301], ["O", 0.5455, 0.5044, 0.9661], ["Si", 0.7974, 0.2297, 0.803], ["O", 0.3147, 0.1753, 0.967], ["O", 0.1711, 0.3233, 0.9659], ["O", 0.1959, 0.8639, 0.6318], ["O", 0.9822, 0.9798, 0.633], ["O", 0.2089, 0.2147, 0.9193], ["P", 0.8304, 0.5623, 0.9015], ["O", 0.4879, 0.4905, 0.631], ["O", 0.4452, 0.1828, 0.9174], ["O", 0.7371, 0.7189, 0.8255], ["P", 0.0968, 0.9637, 0.7683], ["O", 0.1207, 0.1171, 0.7801], ["P", 0.9059, 0.1854, 0.6704], ["O", 0.6881, 0.5321, 0.9146], ["O", 0.7492, 0.7856, 0.9199], ["O", 0.6241, 0.8014, 0.9661], ["O", 0.5046, 0.8241, 0.6795], ["O", 0.9512, 0.7213, 0.8973], ["Si", 0.9144, 0.8313, 0.8232], ["O", 0.9649, 0.2998, 0.9198], ["O", 0.3566, 0.6576, 0.7201], ["O", 0.3254, 0.1327, 0.6309], ["Si", 0.6771, 0.8615, 0.9016], ["O", 0.5091, 0.9183, 0.7318], ["O", 0.7999, 0.0339, 0.9039], ["Si", 0.3095, 0.3692, 0.8509], ["O", 0.3259, 0.6761, 0.6319], ["O", 0.8236, 0.362, 0.8248], ["P", 0.6881, 0.4389, 0.7191], ["O", 0.925, 0.2487, 0.7353], ["O", 0.3492, 0.2655, 0.8703], ["P", 0.2727, 0.7726, 0.8425], ["O", 0.4198, 0.9147, 0.8402], ["O", 0.4859, 0.1235, 0.7454], ["O", 0.0284, 0.0383, 0.9639], ["O", 0.0735, 0.5174, 0.7243], ["O", 0.0603, 0.2037, 0.675], ["O", 0.2513, 0.9837, 0.77], ["Si", 0.839, 0.8384, 0.6474], ["O", 0.8806, 0.202, 0.6362], ["O", 0.2245, 0.4815, 0.6726], ["O", 0.9521, 0.2369, 0.7989]]}, "structure_after_r2scan": {"lattice_angstrom": [[9.228, 5.328, 0.0], [-9.228, 5.328, 0.0], [0.0, 0.0, 45.841]], "sites_fractional": [["Si", 0.0088, 0.5045, 0.5993], ["Si", 0.1711, 0.8375, 0.596], ["Si", 0.0, 0.9987, 0.5975], ["Si", 0.1725, 0.3331, 0.5954], ["Si", 0.3342, 0.6686, 0.5972], ["Si", 0.3324, 0.1623, 0.5957], ["Si", 0.4985, 0.4997, 0.5966], ["Si", 0.6714, 0.8338, 0.5983], ["Si", 0.4985, 0.0015, 0.5983], ["Si", 0.6586, 0.3406, 0.6028], ["Si", 0.8359, 0.6695, 0.5978], ["Si", 0.8426, 0.1726, 0.6007], ["C", 0.1682, 0.6695, 0.5835], ["C", 0.3364, 0.0001, 0.5817], ["C", 0.1661, 0.1628, 0.5832], ["C", 0.3349, 0.5035, 0.5829], ["C", 0.5039, 0.836, 0.5856], ["C", 0.4978, 0.3319, 0.5836], ["C", 0.6679, 0.6666, 0.5835], ["C", 0.8351, 0.0043, 0.5846], ["C", 0.6702, 0.1725, 0.5889], ["C", 0.8346, 0.4993, 0.5874], ["C", 0.0024, 0.8342, 0.5835], ["C", 0.0036, 0.3359, 0.5847], ["Si", 0.1666, 0.667, 0.5428], ["Si", 0.3339, 0.9999, 0.5419], ["Si", 0.1662, 0.1652, 0.5424], ["Si", 0.3338, 0.501, 0.5425], ["Si", 0.501, 0.8339, 0.5435], ["Si", 0.5002, 0.3329, 0.5429], ["Si", 0.6669, 0.6668, 0.5429], ["Si", 0.8338, 0.0014, 0.5434], ["Si", 0.6677, 0.1685, 0.5447], ["Si", 0.8332, 0.4993, 0.5443], ["Si", 0.0005, 0.8335, 0.5427], ["Si", 0.0002, 0.3338, 0.5433], ["C", 0.1667, 0.5, 0.5293], ["C", 0.3333, 0.8333, 0.5293], ["C", 0.1667, 1.0, 0.5293], ["C", 0.3333, 0.3333, 0.5293], ["C", 0.5, 0.6667, 0.5293], ["C", 0.5, 0.1667, 0.5293], ["C", 0.6667, 0.5, 0.5293], ["C", 0.8333, 0.8333, 0.5293], ["C", 0.6667, 1.0, 0.5293], ["C", 0.8333, 0.3333, 0.5293], ["C", 0.0, 0.6667, 0.5293], ["C", 0.0, 0.1667, 0.5293], ["Si", 0.1667, 0.5, 0.488], ["Si", 0.3333, 0.8333, 0.488], ["Si", 0.1667, 1.0, 0.488], ["Si", 0.3333, 0.3333, 0.488], ["Si", 0.5, 0.6667, 0.488], ["Si", 0.5, 0.1667, 0.488], ["Si", 0.6667, 0.5, 0.488], ["Si", 0.8333, 0.8333, 0.488], ["Si", 0.6667, 1.0, 0.488], ["Si", 0.8333, 0.3333, 0.488], ["Si", 0.0, 0.6667, 0.488], ["Si", 0.0, 0.1667, 0.488], ["C", 0.1667, 0.6667, 0.4742], ["C", 0.3333, 0.0, 0.4742], ["C", 0.1667, 0.1667, 0.4742], ["C", 0.3333, 0.5, 0.4742], ["C", 0.5, 0.8333, 0.4742], ["C", 0.5, 0.3333, 0.4742], ["C", 0.6667, 0.6667, 0.4742], ["C", 0.8333, 0.0, 0.4742], ["C", 0.6667, 0.1667, 0.4742], ["C", 0.8333, 0.5, 0.4742], ["C", 0.0, 0.8333, 0.4742], ["C", 0.0, 0.3333, 0.4742], ["Si", 0.1667, 0.6667, 0.433], ["Si", 0.3333, 0.0, 0.433], ["Si", 0.1667, 0.1667, 0.433], ["Si", 0.3333, 0.5, 0.433], ["Si", 0.5, 0.8333, 0.433], ["Si", 0.5, 0.3333, 0.433], ["Si", 0.6667, 0.6667, 0.433], ["Si", 0.8333, 0.0, 0.433], ["Si", 0.6667, 0.1667, 0.433], ["Si", 0.8333, 0.5, 0.433], ["Si", 0.0, 0.8333, 0.433], ["Si", 0.0, 0.3333, 0.433], ["C", 1.0, 0.5, 0.4194], ["C", 0.1667, 0.8333, 0.4194], ["C", 0.0, 0.0, 0.4194], ["C", 0.1667, 0.3333, 0.4194], ["C", 0.3333, 0.6667, 0.4194], ["C", 0.3333, 0.1667, 0.4194], ["C", 0.5, 0.5, 0.4194], ["C", 0.6667, 0.8333, 0.4194], ["C", 0.5, 1.0, 0.4194], ["C", 0.6667, 0.3333, 0.4194], ["C", 0.8333, 0.6667, 0.4194], ["C", 0.8333, 0.1667, 0.4194], ["Si", 1.0, 0.5, 0.3781], ["Si", 0.1667, 0.8333, 0.3781], ["Si", 0.0, 0.0, 0.3781], ["Si", 0.1667, 0.3333, 0.3781], ["Si", 0.3333, 0.6667, 0.3781], ["Si", 0.3333, 0.1667, 0.3781], ["Si", 0.5, 0.5, 0.3781], ["Si", 0.6667, 0.8333, 0.3781], ["Si", 0.5, 1.0, 0.3781], ["Si", 0.6667, 0.3333, 0.3781], ["Si", 0.8333, 0.6667, 0.3781], ["Si", 0.8333, 0.1667, 0.3781], ["C", 0.1667, 0.6667, 0.3643], ["C", 0.3333, 0.0, 0.3643], ["C", 0.1667, 0.1667, 0.3643], ["C", 0.3333, 0.5, 0.3643], ["C", 0.5, 0.8333, 0.3643], ["C", 0.5, 0.3333, 0.3643], ["C", 0.6667, 0.6667, 0.3643], ["C", 0.8333, 0.0, 0.3643], ["C", 0.6667, 0.1667, 0.3643], ["C", 0.8333, 0.5, 0.3643], ["C", 0.0, 0.8333, 0.3643], ["C", 0.0, 0.3333, 0.3643], ["H", 0.1667, 0.6667, 0.341], ["H", 0.3333, 0.0, 0.341], ["H", 0.1667, 0.1667, 0.341], ["H", 0.3333, 0.5, 0.341], ["H", 0.5, 0.8333, 0.341], ["H", 0.5, 0.3333, 0.341], ["H", 0.6667, 0.6667, 0.341], ["H", 0.8333, 0.0, 0.341], ["H", 0.6667, 0.1667, 0.341], ["H", 0.8333, 0.5, 0.341], ["H", 0.0, 0.8333, 0.341], ["H", 0.0, 0.3333, 0.341], ["Si", 0.0029, 0.4978, 0.9993], ["Si", 0.1637, 0.8313, 0.9978], ["Si", 0.0014, 0.0019, 0.9996], ["Si", 0.1669, 0.3333, 0.0015], ["Si", 0.3328, 0.6697, 0.9996], ["Si", 0.3294, 0.1658, 0.0026], ["Si", 0.507, 0.4983, 0.0004], ["Si", 0.658, 0.8271, 0.0011], ["Si", 0.4953, 0.0037, 0.9991], ["Si", 0.6603, 0.3281, 0.9988], ["Si", 0.828, 0.6681, 0.9975], ["Si", 0.8281, 0.1588, 0.9986], ["C", 0.1649, 0.6637, 0.0136], ["C", 0.3288, 0.9977, 0.0139], ["C", 0.1635, 0.1662, 0.0158], ["C", 0.3357, 0.5019, 0.0127], ["C", 0.496, 0.8367, 0.0138], ["C", 0.4984, 0.3297, 0.0148], ["C", 0.6656, 0.6667, 0.0151], ["C", 0.8298, 0.9948, 0.0127], ["C", 0.6658, 0.1651, 0.0132], ["C", 0.8317, 0.4987, 0.0105], ["C", 0.9949, 0.8318, 0.0126], ["C", 0.9957, 0.3281, 0.0132], ["Si", 0.1668, 0.667, 0.0546], ["Si", 0.3326, 0.9992, 0.0547], ["Si", 0.166, 0.1664, 0.0557], ["Si", 0.3345, 0.5009, 0.0544], ["Si", 0.4992, 0.8345, 0.0548], ["Si", 0.5002, 0.3329, 0.0553], ["Si", 0.6672, 0.6669, 0.0552], ["Si", 0.8331, 0.9991, 0.0544], ["Si", 0.6667, 0.1665, 0.0544], ["Si", 0.8331, 0.4999, 0.0536], ["Si", 0.9997, 0.8331, 0.0542], ["Si", 0.9986, 0.332, 0.0546], ["C", 0.1667, 0.5, 0.0685], ["C", 0.3333, 0.8333, 0.0685], ["C", 0.1667, 1.0, 0.0685], ["C", 0.3333, 0.3333, 0.0685], ["C", 0.5, 0.6667, 0.0685], ["C", 0.5, 0.1667, 0.0685], ["C", 0.6667, 0.5, 0.0685], ["C", 0.8333, 0.8333, 0.0685], ["C", 0.6667, 1.0, 0.0685], ["C", 0.8333, 0.3333, 0.0685], ["C", 0.0, 0.6667, 0.0685], ["C", 0.0, 0.1667, 0.0685], ["Si", 0.1667, 0.5, 0.1099], ["Si", 0.3333, 0.8333, 0.1099], ["Si", 0.1667, 1.0, 0.1099], ["Si", 0.3333, 0.3333, 0.1099], ["Si", 0.5, 0.6667, 0.1099], ["Si", 0.5, 0.1667, 0.1099], ["Si", 0.6667, 0.5, 0.1099], ["Si", 0.8333, 0.8333, 0.1099], ["Si", 0.6667, 1.0, 0.1099], ["Si", 0.8333, 0.3333, 0.1099], ["Si", 0.0, 0.6667, 0.1099], ["Si", 0.0, 0.1667, 0.1099], ["C", 0.1667, 0.6667, 0.1236], ["C", 0.3333, 0.0, 0.1236], ["C", 0.1667, 0.1667, 0.1236], ["C", 0.3333, 0.5, 0.1236], ["C", 0.5, 0.8333, 0.1236], ["C", 0.5, 0.3333, 0.1236], ["C", 0.6667, 0.6667, 0.1236], ["C", 0.8333, 0.0, 0.1236], ["C", 0.6667, 0.1667, 0.1236], ["C", 0.8333, 0.5, 0.1236], ["C", 0.0, 0.8333, 0.1236], ["C", 0.0, 0.3333, 0.1236], ["Si", 0.1667, 0.6667, 0.1648], ["Si", 0.3333, 0.0, 0.1648], ["Si", 0.1667, 0.1667, 0.1648], ["Si", 0.3333, 0.5, 0.1648], ["Si", 0.5, 0.8333, 0.1648], ["Si", 0.5, 0.3333, 0.1648], ["Si", 0.6667, 0.6667, 0.1648], ["Si", 0.8333, 0.0, 0.1648], ["Si", 0.6667, 0.1667, 0.1648], ["Si", 0.8333, 0.5, 0.1648], ["Si", 0.0, 0.8333, 0.1648], ["Si", 0.0, 0.3333, 0.1648], ["C", 1.0, 0.5, 0.1784], ["C", 0.1667, 0.8333, 0.1784], ["C", 0.0, 0.0, 0.1784], ["C", 0.1667, 0.3333, 0.1784], ["C", 0.3333, 0.6667, 0.1784], ["C", 0.3333, 0.1667, 0.1784], ["C", 0.5, 0.5, 0.1784], ["C", 0.6667, 0.8333, 0.1784], ["C", 0.5, 1.0, 0.1784], ["C", 0.6667, 0.3333, 0.1784], ["C", 0.8333, 0.6667, 0.1784], ["C", 0.8333, 0.1667, 0.1784], ["Si", 1.0, 0.5, 0.2197], ["Si", 0.1667, 0.8333, 0.2197], ["Si", 0.0, 0.0, 0.2197], ["Si", 0.1667, 0.3333, 0.2197], ["Si", 0.3333, 0.6667, 0.2197], ["Si", 0.3333, 0.1667, 0.2197], ["Si", 0.5, 0.5, 0.2197], ["Si", 0.6667, 0.8333, 0.2197], ["Si", 0.5, 1.0, 0.2197], ["Si", 0.6667, 0.3333, 0.2197], ["Si", 0.8333, 0.6667, 0.2197], ["Si", 0.8333, 0.1667, 0.2197], ["C", 0.1667, 0.6667, 0.2335], ["C", 0.3333, 0.0, 0.2335], ["C", 0.1667, 0.1667, 0.2335], ["C", 0.3333, 0.5, 0.2335], ["C", 0.5, 0.8333, 0.2335], ["C", 0.5, 0.3333, 0.2335], ["C", 0.6667, 0.6667, 0.2335], ["C", 0.8333, 0.0, 0.2335], ["C", 0.6667, 0.1667, 0.2335], ["C", 0.8333, 0.5, 0.2335], ["C", 0.0, 0.8333, 0.2335], ["C", 0.0, 0.3333, 0.2335], ["H", 0.1667, 0.6667, 0.2568], ["H", 0.3333, 0.0, 0.2568], ["H", 0.1667, 0.1667, 0.2568], ["H", 0.3333, 0.5, 0.2568], ["H", 0.5, 0.8333, 0.2568], ["H", 0.5, 0.3333, 0.2568], ["H", 0.6667, 0.6667, 0.2568], ["H", 0.8333, 0.0, 0.2568], ["H", 0.6667, 0.1667, 0.2568], ["H", 0.8333, 0.5, 0.2568], ["H", 0.0, 0.8333, 0.2568], ["H", 0.0, 0.3333, 0.2568], ["O", 0.4903, 0.5974, 0.9283], ["O", 0.1803, 0.7894, 0.8658], ["Si", 0.5345, 0.4208, 0.6598], ["Si", 0.0755, 0.8429, 0.88], ["Si", 0.5233, 0.9101, 0.813], ["O", 0.209, 0.3978, 0.8737], ["O", 0.6373, 0.3022, 0.9634], ["O", 0.4656, 0.0011, 0.6337], ["O", 0.6046, 0.5796, 0.6762], ["O", 0.2036, 0.6854, 0.8164], ["O", 0.5306, 0.8456, 0.917], ["O", 0.7907, 0.0445, 0.6828], ["O", 0.1587, 0.5453, 0.9097], ["O", 0.6757, 0.1676, 0.9203], ["O", 0.1485, 0.817, 0.9637], ["Si", 0.8956, 0.4954, 0.8435], ["O", 0.8414, 0.6925, 0.633], ["O", 0.9249, 0.3254, 0.6841], ["Si", 0.1764, 0.1794, 0.9532], ["O", 0.7178, 0.2376, 0.7745], ["O", 0.1788, 0.6826, 0.6814], ["O", 0.5312, 0.7636, 0.8161], ["O", 0.7555, 0.5944, 0.7204], ["Si", 0.8089, 0.1419, 0.9275], ["Si", 0.7085, 0.6934, 0.6997], ["O", 0.1879, 0.3193, 0.6294], ["O", 0.8178, 0.4005, 0.7223], ["O", 0.9903, 0.8763, 0.8563], ["O", 0.24, 0.7928, 0.736], ["Si", 0.585, 0.6833, 0.8389], ["P", 0.3268, 0.998, 0.6473], ["O", 0.6246, 0.7768, 0.8691], ["O", 0.0196, 0.8983, 0.7416], ["P", 0.5629, 0.2269, 0.7685], ["O", 0.0321, 0.4831, 0.8613], ["O", 0.8866, 0.4749, 0.9218], ["Si", 0.3772, 0.928, 0.7532], ["O", 0.8144, 0.1327, 0.9632], ["Si", 0.6562, 0.6213, 0.9407], ["O", 0.0143, 0.8364, 0.795], ["Si", 0.552, 0.1637, 0.9413], ["O", 0.3414, 0.6837, 0.9636], ["P", 0.5059, 0.7912, 0.7122], ["O", 0.4905, 0.0224, 0.9633], ["O", 0.1831, 0.2542, 0.8269], ["O", 0.6987, 0.8344, 0.6334], ["Si", 0.3028, 0.155, 0.9005], ["O", 0.6264, 0.7518, 0.721], ["Si", 0.2208, 0.329, 0.6636], ["O", 0.6272, 0.3602, 0.6376], ["Si", 0.2131, 0.6616, 0.7149], ["O", 0.0428, 0.5177, 0.6347], ["O", 0.8441, 0.8188, 0.6821], ["Si", 0.0369, 0.1339, 0.8075], ["O", 0.0356, 0.4891, 0.9645], ["O", 0.1892, 0.9832, 0.8972], ["O", 0.439, 0.9095, 0.7847], ["O", 0.7888, 0.4683, 0.8725], ["P", 0.94, 0.3573, 0.7184], ["O", 0.6034, 0.3583, 0.6918], ["O", 0.8062, 0.6751, 0.9627], ["O", 0.4512, 0.508, 0.8421], ["Si", 0.0171, 0.4473, 0.9312], ["Si", 0.4818, 0.7293, 0.9434], ["O", 0.6732, 0.0603, 0.8177], ["P", 0.1717, 0.5165, 0.877], ["O", 0.3226, 0.0036, 0.6787], ["O", 0.9174, 0.9776, 0.8196], ["O", 0.3633, 0.3236, 0.6727], ["O", 0.3028, 0.6558, 0.8647], ["Si", 0.1902, 0.5881, 0.655], ["O", 0.607, 0.371, 0.7481], ["O", 0.9299, 0.6443, 0.8308], ["O", 0.5486, 0.4978, 0.9668], ["Si", 0.7944, 0.2142, 0.804], ["O", 0.3134, 0.1717, 0.9673], ["O", 0.1711, 0.3194, 0.9659], ["O", 0.194, 0.8599, 0.6321], ["O", 0.982, 0.9768, 0.6332], ["O", 0.2081, 0.207, 0.9192], ["P", 0.8272, 0.5471, 0.902], ["O", 0.4867, 0.4878, 0.6311], ["O", 0.4428, 0.1726, 0.9178], ["O", 0.7335, 0.7014, 0.8259], ["P", 0.097, 0.9476, 0.7696], ["O", 0.1141, 0.0984, 0.7802], ["P", 0.9064, 0.1756, 0.67], ["O", 0.6861, 0.5192, 0.9154], ["O", 0.7448, 0.7728, 0.9196], ["O", 0.623, 0.7998, 0.9662], ["O", 0.5074, 0.8257, 0.6812], ["O", 0.9531, 0.7049, 0.8995], ["Si", 0.9121, 0.8111, 0.8244], ["O", 0.9651, 0.2857, 0.9206], ["O", 0.358, 0.6459, 0.7195], ["O", 0.3233, 0.1299, 0.6313], ["Si", 0.6745, 0.8501, 0.9012], ["O", 0.5121, 0.9005, 0.7347], ["O", 0.7981, 0.0219, 0.9046], ["Si", 0.3055, 0.3532, 0.8507], ["O", 0.3238, 0.6704, 0.6325], ["O", 0.8209, 0.3487, 0.8251], ["P", 0.6904, 0.4284, 0.7186], ["O", 0.9244, 0.2399, 0.7367], ["O", 0.3455, 0.2506, 0.8705], ["P", 0.2701, 0.761, 0.8433], ["O", 0.4192, 0.9011, 0.8416], ["O", 0.4866, 0.1072, 0.7446], ["O", 0.0283, 0.0347, 0.9642], ["O", 0.0754, 0.506, 0.725], ["O", 0.0617, 0.1968, 0.6752], ["O", 0.2537, 0.9746, 0.7701], ["Si", 0.8405, 0.8339, 0.6473], ["O", 0.8793, 0.195, 0.6366], ["O", 0.2202, 0.4744, 0.673], ["O", 0.947, 0.2185, 0.8]]}, "definitions": "The barrier for holes is the channel's valence edge less the insulator's, and that for electrons is the insulator's conduction edge less the channel's. By our own rule, the glass's valence edge passes over one filled level for every 20 anions, which in oxides usually puts it 0.2 to 0.7 eV under the highest, and with nitrogen can put it further. Its conduction edge passes over up to as many empty levels that are spread over fewer than ten atoms.", "run_times": ["r²SCAN and HSE06 on the channel's crystal (8 atoms): 8 s on 16 vCPUs (Intel Xeon).", "melt, quench and vibrations of the glass with PET-MAD, 6 runs (107 atoms): 1,689 to 2,292 s each on 4 vCPUs (AMD EPYC).", "r²SCAN relaxation of the glass in the DFT code, 6 runs (107 atoms): 137 to 376 s each on 16 vCPUs (AMD EPYC).", "levels of the glass in the DFT code, once with HSE06 and twice with dielectric-dependent PBE0, 6 runs (107 atoms): 205 to 397 s each on 16 vCPUs (AMD EPYC, Intel Xeon).", "melt and quench of the insulator on the channel with PET-MAD, 10 runs (284 atoms): 713 to 10,045 s each on 16 vCPUs (AMD EPYC, Intel Xeon).", "r²SCAN relaxation of the stack in the DFT code, 10 runs (380 atoms): 140 to 341 s each on 16 vCPUs (AMD EPYC, Intel Xeon)."]}